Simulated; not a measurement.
{"material": "Rh(001) on ZnGa₂O₄(001) (spinel structure)", "family": "metal films on oxides and halides", "design": {"metal": "Rh(001)", "substrate": "ZnGa2O4(001)"}, "interface": "Rh(001) on ZnGa₂O₄(001) (spinel structure)", "metal_structure": "fcc", "model": "A clean film on a clean face, at 0 K. It is strained to a common cell with at least six of its atoms to a layer, and never to a smaller one or a multiple of that, even where the two lattices match, so it usually meets the face at many different sites. The work of adhesion is the work to part them, or twice the metal's surface energy if that is less. The contact angle follows from it by the Young–Dupré equation.", "method": "r²SCAN+rVV10 with PAW at 450 eV, in the DFT code. The learned potential PET-MAD searched for the face's reconstruction and the film's placing, and DFT relaxed the lowest that it found, with the ceramic's lower half held and the film's outer layers rigid. There is no dipole correction. Each material's crystal and surface energy, and an insulator's band edges, were calculated once beforehand, and aren't among this design's timed runs.", "check_against_measurements": {"summary": "The work of adhesion was compared with published wetting, mostly read at second hand (Harding 1970, Ogino 1973, Li 1992, Gladkikh 2015, and others). Nearly all is of liquid drops, whose works were divided by 0.78, the median ratio of the liquids' measured tensions to the calculated surface energies. On 46 pairs, changes were 0.73 J/m² off, against 0.84 for predicting none, but changes of substrate alone were no better than predicting none, and Fe, Co and Ni on silica came out about 1 J/m² too low. So the least change is supported only for a change of metal. A single contact angle, fitted to all pairs, does better, at 0.60. Pairs that reacted in the laboratory were left out, though some are allowed here, such as Ti on MgO. The angle was not scored, and the height and the barrier are unchecked. Three pairs that were found later, on Y₂O₃ and BaTiO₃, were missed by 0.4 to 0.6 J/m², and leave those figures nearly as they are. Only 16 of the listed crystals were compared, so the rest are unchecked, as are films of Sb, Bi and compounds.", "properties": {"work of adhesion": {"bar": "missed, with an error in a change of 0.73 J/m² where at most 0.45 was allowed, and 73% of signs right where 80% were needed", "least_change_taken_as_resolved": "0.8 J/m²"}}, "failed": {"a work of adhesion's change between two substrates": "an error in a change of 0.68 J/m², against a bar of 0.45 and 0.60 for predicting no change"}}, "warnings": ["This face is polar, so half of its outermost plane was moved to the slab's other side. A real one may be compensated otherwise."], "work_of_adhesion_J_per_m2": 1.56, "work_to_part_J_per_m2": 1.56, "work_to_part_before_sides_relax_J_per_m2": 2.07, "work_to_part_by_PET_MAD_J_per_m2": 1.05, "contact_angle_degrees": 120, "metal_surface_energy_J_per_m2": 3.08, "ceramic_surface_energy_mean_of_both_faces_J_per_m2": 1.59, "first_layer_above_highest_ceramic_atom_angstrom": 1.82, "first_layer_to_nearest_ceramic_atom": {"Rh–Zn": {"least_angstrom": 2.41, "mean_angstrom": 3.38}, "Rh–O": {"least_angstrom": 2.22, "mean_angstrom": 2.68}, "Rh–Ga": {"least_angstrom": 2.76, "mean_angstrom": 3.08}}, "in_the_top_angstrom_of_a_cell_of_the_bare_face": "1 Zn, 8 O and 4 Ga", "area_angstrom2": 69.0, "film_principal_strains": [-0.0194, -0.0194], "angle_as_laid_between_film_shortest_in_plane_bond_and_face_shortest_repeat_degrees": 18.4, "k_mesh": [3, 3, 1], "electron_barrier_with_HSE06_edges_eV": 1.49, "ceramic_HSE06_gap_on_its_mesh_eV": 4.47, "barrier_range_over_the_middle_atoms_eV": 0.58, "barrier_definition": "The bulk's HSE06 conduction edge, lined up on the electrostatic potential at the slab's middle atoms, less the slab's r²SCAN+rVV10 Fermi level. The range is the span of those atoms' line-ups. That span is between single sites of a thin, relaxed slab, and isn't the mean's error. In 173 test designs the innermost atoms alone moved the mean by at most about 0.25 eV.", "bulk_HSE06_and_r2SCAN_edges_seconds_on_16_CPUs": 36, "structure_relaxed_by_PET_MAD": {"cell_angstrom": [[5.874, 5.874, 0.0], [-5.874, 5.874, 0.0], [0.0, 0.0, 25.89]], "elements": ["Zn", "O", "O", "O", "O", "Ga", "Ga", "Ga", "Ga", "O", "O", "O", "O", "Zn", "Zn", "O", "O", "O", "O", "Ga", "Ga", "Ga", "Ga", "O", "O", "O", "O", "Zn", "Zn", "O", "O", "O", "O", "Ga", "Ga", "Ga", "Ga", "O", "O", "O", "O", "Zn", "Zn", "O", "O", "O", "O", "Ga", "Ga", "Ga", "Ga", "O", "O", "O", "O", "Zn", "Rh", "Rh", "Rh", "Rh", "Rh", "Rh", "Rh", "Rh", "Rh", "Rh", "Rh", "Rh", "Rh", "Rh", "Rh", "Rh", "Rh", "Rh", "Rh", "Rh", "Rh", "Rh", "Rh", "Rh", "Rh", "Rh", "Rh", "Rh", "Rh", "Rh", "Rh", "Rh", "Rh", "Rh", "Rh", "Rh", "Rh", "Rh", "Rh", "Rh"], "positions_angstrom": [[2.903, 7.26, 5.5], [-0.075, 11.529, 5.812], [0.06, 5.662, 5.837], [0.049, 8.982, 5.816], [-0.064, 3.116, 5.792], [-1.425, 10.181, 5.978], [-1.386, 4.456, 6.042], [1.412, 4.307, 5.982], [1.374, 10.328, 6.044], [2.925, 5.505, 5.52], [-2.939, 5.584, 6.001], [2.936, 3.104, 6.032], [-2.947, 3.091, 5.965], [-0.017, 7.323, 6.826], [-0.024, 1.449, 6.78], [1.624, 4.416, 7.949], [-4.261, 4.379, 7.982], [4.241, 4.427, 7.955], [-1.622, 4.367, 7.987], [-2.932, 8.774, 7.93], [2.927, 8.798, 8.084], [-2.933, 5.865, 7.937], [2.926, 5.813, 8.22], [-1.61, 7.318, 8.068], [4.234, 7.297, 8.084], [-4.289, 7.318, 7.998], [1.628, 7.296, 8.074], [-0.0, 10.279, 9.057], [-0.0, 4.405, 9.057], [-2.952, 8.675, 9.977], [2.924, 8.665, 10.064], [-2.953, 5.993, 9.991], [2.925, 5.991, 10.13], [1.429, 1.457, 9.96], [1.459, 7.347, 10.156], [-1.462, 7.33, 10.003], [4.389, 7.344, 10.154], [0.01, 8.688, 10.194], [-0.032, 2.811, 10.18], [0.023, 5.987, 10.198], [-0.043, 0.114, 10.194], [2.942, 4.345, 11.242], [-2.956, 4.413, 11.208], [-1.309, 7.355, 11.96], [-1.303, 1.49, 12.138], [1.294, 1.45, 11.937], [1.287, 7.323, 12.139], [0.055, 5.855, 12.177], [5.846, 5.866, 12.177], [0.018, 8.813, 12.182], [-0.056, 2.943, 12.162], [1.304, 4.324, 12.398], [1.303, 10.28, 12.403], [-1.307, 10.267, 12.407], [-1.311, 4.467, 12.377], [-2.951, 7.286, 12.818], [3.532, 14.369, 14.843], [2.343, 11.976, 14.849], [1.193, 9.661, 14.555], [5.855, 13.181, 14.675], [1.201, 15.509, 14.529], [0.025, 13.153, 14.676], [-1.203, 10.814, 14.553], [4.661, 10.836, 14.52], [-2.345, 14.341, 14.662], [2.347, 17.876, 14.673], [5.316, 14.956, 16.588], [4.145, 12.557, 16.572], [2.952, 10.198, 16.589], [1.756, 7.901, 16.527], [2.927, 16.148, 16.592], [1.732, 13.795, 16.573], [0.559, 11.394, 16.59], [0.586, 17.274, 16.547], [-0.584, 14.951, 16.544], [-1.754, 12.576, 16.529], [3.525, 14.349, 18.496], [2.35, 12.0, 18.496], [1.175, 9.65, 18.496], [5.874, 13.175, 18.496], [1.175, 15.524, 18.496], [0.001, 13.175, 18.496], [-1.174, 10.825, 18.496], [4.7, 10.825, 18.496], [-2.349, 14.349, 18.496], [2.35, 17.874, 18.496], [5.287, 14.937, 20.39], [4.112, 12.587, 20.39], [2.938, 10.238, 20.39], [1.763, 7.888, 20.39], [2.938, 16.111, 20.39], [1.763, 13.762, 20.39], [0.588, 11.412, 20.39], [0.588, 17.286, 20.39], [-0.587, 14.937, 20.39], [-1.761, 12.587, 20.39]]}, "structure_relaxed_by_DFT": {"cell_angstrom": [[5.874, 5.874, 0.0], [-5.874, 5.874, 0.0], [0.0, 0.0, 25.89]], "elements": ["Zn", "O", "O", "O", "O", "Ga", "Ga", "Ga", "Ga", "O", "O", "O", "O", "Zn", "Zn", "O", "O", "O", "O", "Ga", "Ga", "Ga", "Ga", "O", "O", "O", "O", "Zn", "Zn", "O", "O", "O", "O", "Ga", "Ga", "Ga", "Ga", "O", "O", "O", "O", "Zn", "Zn", "O", "O", "O", "O", "Ga", "Ga", "Ga", "Ga", "O", "O", "O", "O", "Zn", "Rh", "Rh", "Rh", "Rh", "Rh", "Rh", "Rh", "Rh", "Rh", "Rh", "Rh", "Rh", "Rh", "Rh", "Rh", "Rh", "Rh", "Rh", "Rh", "Rh", "Rh", "Rh", "Rh", "Rh", "Rh", "Rh", "Rh", "Rh", "Rh", "Rh", "Rh", "Rh", "Rh", "Rh", "Rh", "Rh", "Rh", "Rh", "Rh", "Rh"], "positions_angstrom": [[2.903, 7.26, 5.5], [-0.075, 11.529, 5.812], [0.06, 5.662, 5.837], [0.049, 8.982, 5.816], [-0.064, 3.116, 5.792], [-1.425, 10.181, 5.978], [-1.386, 4.456, 6.042], [1.412, 4.307, 5.982], [1.374, 10.328, 6.044], [2.925, 5.505, 5.52], [-2.939, 5.584, 6.001], [2.936, 3.104, 6.032], [-2.947, 3.091, 5.965], [-0.017, 7.323, 6.826], [-0.024, 1.449, 6.78], [1.624, 4.416, 7.949], [-4.261, 4.379, 7.982], [4.241, 4.427, 7.955], [-1.622, 4.367, 7.987], [-2.932, 8.774, 7.93], [2.927, 8.798, 8.084], [-2.933, 5.865, 7.937], [2.926, 5.813, 8.22], [-1.61, 7.318, 8.068], [4.234, 7.297, 8.084], [-4.289, 7.318, 7.998], [1.628, 7.296, 8.074], [0.0, 10.279, 9.057], [0.0, 4.405, 9.057], [-2.953, 8.675, 9.959], [2.922, 8.666, 10.051], [-2.955, 5.99, 9.968], [2.924, 5.99, 10.118], [1.426, 1.453, 9.958], [1.463, 7.344, 10.165], [-1.46, 7.329, 10.0], [4.385, 7.344, 10.162], [0.015, 8.683, 10.173], [-0.036, 2.808, 10.153], [0.023, 5.987, 10.175], [-0.05, 0.115, 10.178], [2.936, 4.344, 11.239], [-2.958, 4.42, 11.206], [-1.316, 7.348, 11.925], [-1.305, 1.499, 12.124], [1.291, 1.456, 11.899], [1.282, 7.314, 12.122], [0.036, 5.852, 12.16], [5.846, 5.868, 12.172], [0.012, 8.809, 12.169], [-0.049, 2.947, 12.139], [1.296, 4.341, 12.362], [1.295, 10.28, 12.361], [-1.308, 10.262, 12.368], [-1.313, 4.448, 12.344], [-2.959, 7.322, 12.798], [3.535, 14.381, 14.804], [2.342, 11.973, 14.8], [1.199, 9.663, 14.514], [5.862, 13.188, 14.652], [1.202, 15.506, 14.507], [0.013, 13.16, 14.651], [-1.197, 10.816, 14.519], [4.672, 10.842, 14.504], [-2.352, 14.348, 14.625], [2.353, 17.876, 14.634], [5.32, 14.955, 16.545], [4.139, 12.563, 16.527], [2.95, 10.205, 16.549], [1.764, 7.9, 16.497], [2.926, 16.146, 16.551], [1.735, 13.79, 16.526], [0.556, 11.399, 16.54], [0.586, 17.275, 16.51], [-0.586, 14.952, 16.512], [-1.764, 12.581, 16.5], [3.525, 14.351, 18.463], [2.35, 12.002, 18.463], [1.176, 9.652, 18.463], [5.875, 13.176, 18.463], [1.176, 15.526, 18.463], [0.001, 13.176, 18.463], [-1.174, 10.827, 18.463], [4.7, 10.827, 18.463], [-2.348, 14.351, 18.463], [2.35, 17.875, 18.463], [5.287, 14.939, 20.358], [4.112, 12.589, 20.358], [2.938, 10.24, 20.358], [1.763, 7.89, 20.358], [2.938, 16.113, 20.358], [1.763, 13.764, 20.358], [0.588, 11.414, 20.358], [0.588, 17.288, 20.358], [-0.586, 14.939, 20.358], [-1.761, 12.589, 20.358]]}, "run_times": ["search of a film's placings with PET-MAD (96 atoms): 83 s on 16 vCPUs (AMD EPYC).", "r²SCAN+rVV10 relaxation of a slab, 5 runs (40 to 96 atoms): 26 to 244 s each on 16 vCPUs (AMD EPYC, Intel Xeon).", "r²SCAN+rVV10 levels of a slab (96 atoms): 58 s on 16 vCPUs (AMD EPYC)."]}